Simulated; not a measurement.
{"material": "amorphous Ta₁O₁.₈₂N₀.₄₅ on Si", "family": "amorphous insulators on silicon, germanium and other cubic channels", "design": {"channel": "Si", "host": "Ta", "guest": null, "share": 0.1, "nitrogen": 0.2}, "what": "band alignment of amorphous Ta₁O₁.₈₂N₀.₄₅ and Si(001), as the mean of 10 stacks", "method": "A stack is periodic, with two abrupt interfaces on Si(001), and has no native oxide, interlayer, hydrogen or fixed charge. The insulator has just enough extra anions to take the electrons of the faces' cut bonds. The insulator was melted and quenched between the faces by the learned potential PET-MAD, with every mass set to 25 u, under restraints that keep the channel whole, its back bonds free of anions, the anions apart and the film unpolarised. Then r²SCAN relaxed it for up to about eight steps at one k-point, with the channel's inner planes held, and lined up the two sides by the potentials at their atoms. The insulator's edges are medians over 6 cells of the glass alone, which PET-MAD quenched and r²SCAN relaxed. They are from PBE0 with 1/ε∞ of exact exchange, in one snapshot of PET-MAD's zero-point and 300 K vibrations. The channel's edges are HSE06's at r²SCAN's lattice, with the valence edge raised as spin–orbit coupling raises r²SCAN's. The code is our DFT code, but for the channel's lattice and spin–orbit shift and the glass's ε∞, which are VASP's. The optical permittivity is from r²SCAN in VASP.", "check_against_measurements": {"summary": "This method failed its check, against internal photoemission from one group on 12 channels and photoemission from seven groups on silicon. Between channels, a change in the insulator's conduction edge over the channel's valence edge was 0.68 eV off (root mean square), where 0.5 was allowed and predicting no change gives 0.70. A change of insulator was 0.69 eV off for electrons, against 0.64, and 0.87 for holes, against 0.92. Without silica, both were about twice as far off as predicting no change. Against internal photoemission, the conduction edges of insulators other than silica lay 0.5 eV too low on silicon, on average, and 0.5 eV too high on germanium. Barriers for holes were 0.7 eV too high on average, and Al₂O₃'s and HfO₂'s on silicon 0.9 to 2.3 eV too high. Nine of the alloy channels weren't compared, SiGe among them. The channel's gap, which the barrier for electrons subtracts, is unchecked, as are the density, the permittivity and the bonds.", "properties": {}}, "caveats": ["The potential feels no long-range field, and it sets where the ions near the interface end up, and so the interface's dipole. Melting eight pairs again in r²SCAN moved their mean barriers by up to 0.7 eV, and the standard errors leave that out.", "A stack has a gap if r²SCAN gives it over 0.3 eV at its one k-point. The others are averaged in, and the mean is unsound if they are the majority.", "By our own rule, a cell is partly crystallised if its cations' strongest Bragg peak is over half a perfect crystal's. Glassy ones have 0.15 to 0.4 of it, and some lie between.", "The hybrid's gaps of these glasses can miss those of real films by about 2 eV either way. Silica's is 9.9 eV against a measured 8.9 (Afanas'ev and Stesmans, 2000)."], "against_photoemission": "This very pair wasn't compared. In the check's Ta₂O₅ on Si, the barrier for holes is 0.53 eV above one group's measured value. Nitrogen moves the valence edge, and this design may miss by another amount.", "percent_of_stacks_with_a_gap": 70.0, "channel_gap_ev": 1.117, "values": {"electron_barrier_ev": 0.423, "hole_barrier_ev": 2.636, "insulator_gap_ev": 4.175, "density_g_cm3": 7.367, "optical_permittivity": 4.704}, "standard_errors_of_sampling": {"electron_barrier_ev": 0.085, "hole_barrier_ev": 0.081, "insulator_gap_ev": 0.057, "density_g_cm3": 0.04, "optical_permittivity": 0.062}, "standard_deviation_between_stacks_ev": 0.232, "with_the_glass_edges_from": {"r2scan": {"electron_barrier_ev": -0.064, "hole_barrier_ev": 2.114}, "hse06": {"electron_barrier_ev": 0.274, "hole_barrier_ev": 2.616}, "dielectric_dependent_pbe0_at_rest": {"electron_barrier_ev": 0.548, "hole_barrier_ev": 2.82}}, "partly_crystallised_but_counted_with_the_rest": {"stacks": "0 of 10", "cells_of_the_glass": "0 of 6"}, "definitions": "The barrier for holes is the channel's valence edge less the insulator's, and that for electrons is the insulator's conduction edge less the channel's. By our own rule, the glass's valence edge passes over one filled level for every 20 anions, which in oxides usually puts it 0.2 to 0.7 eV under the highest, and with nitrogen can put it further. Its conduction edge passes over up to as many empty levels that are spread over fewer than ten atoms.", "run_times": ["r²SCAN and HSE06 on the channel's crystal in our DFT code (8 atoms): 26 s on 16 vCPUs (Intel Xeon).", "melt, quench and vibrations of the glass with PET-MAD, 6 runs (98 atoms): 875 to 1,927 s each on 4 vCPUs (AMD EPYC, Intel Xeon).", "r²SCAN relaxation of the glass in our DFT code, 6 runs (98 atoms): 231 to 606 s each on 16 vCPUs (AMD EPYC, Intel Xeon).", "levels of the glass in our DFT code, once with HSE06 and twice with dielectric-dependent PBE0, 6 runs (98 atoms): 158 to 317 s each on 16 vCPUs (AMD EPYC).", "melt and quench of the insulator on the channel with PET-MAD, 10 runs (214 atoms): 922 to 1,298 s each on 16 vCPUs (AMD EPYC).", "r²SCAN relaxation of the stack in our DFT code, 10 runs (214 atoms): 114 to 263 s each on 16 vCPUs (AMD EPYC, Intel Xeon)."]}